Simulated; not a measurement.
{"formula": "Ba3MoO6", "space_group": "R-3", "property": "Seebeck coefficient against doping and temperature", "of": {"carriers": "holes"}, "method": {"name": "Boltzmann equation at a constant relaxation time, on HSE06's bands with spin–orbit coupling, as our own script fitted them to its levels and r²SCAN's", "program": "The DFT code and BoltzTraP2 26.3.1", "known_error": "In our only tests with gaps over 1 eV in r²SCAN, on three oxides and TiCoSb, whose gaps reach 2.2 eV, it fell short of all 14 measured coefficients, typically by a third."}, "notes": ["BoltzTraP2 interpolated the bands from 73 k-points that symmetry leaves distinct, and misses further points near the edges by about 3 meV.", "Each mass is that of one parabolic band with as many holes and the same conductivity or Seebeck coefficient.", "The values without an axis are for grains of all orientations side by side.", "While one sign of carrier conducts, the coefficient depends on how the relaxation time changes with energy, and not on its length. The second set of values has scattering in proportion to the density of states, which in doped crystals missed measurements by more, nearly always falling short, and sometimes had the wrong sign.", "Doping only moves the Fermi level in the static crystal's bands, which is crude at 10²¹ per cm³. Phonon drag and polarons are left out, and whether the crystal can be so doped or so heated isn't calculated.", "The remaining notes are on the crystal's structure and ground state.", "The gap in r²SCAN is typically 20 to 30% too narrow, by our tests."], "caution": "Some of these results are doubtful; see the notes after them.", "structure": {"cell": {"a": 10.305, "c": 11.999}, "sites": [["Ba", "18f", 0.0401, 0.2692, 0.2064], ["Mo", "3a", 0, 0, 0], ["Mo", "3b", 0, 0, 0.5], ["O", "18f", 0.0249, 0.1635, 0.9059], ["O", "18f", 0.0225, 0.1674, 0.4104]], "relaxed_in": "r²SCAN", "starting_structure": "a calculated one from the Alexandria database"}, "values": {"net_doping_per_cm3": [1e+18, 1e+19, 1e+20, 1e+21], "seebeck_coefficient_microvolt_per_K": {"300 K": [770, 571, 373, 177], "600 K": [841, 643, 445, 249], "900 K": [877, 679, 480, 283]}, "seebeck_coefficient_with_scattering_by_density_of_states_microvolt_per_K": {"300 K": [754, 556, 359, 172], "600 K": [840, 642, 444, 250], "900 K": [879, 680, 482, 285]}, "seebeck_coefficient_by_axis_microvolt_per_K": {"a": {"300 K": [770, 572, 374, 178], "600 K": [843, 644, 446, 250], "900 K": [877, 679, 481, 283]}, "c": {"300 K": [769, 570, 372, 174], "600 K": [838, 640, 441, 245], "900 K": [877, 678, 480, 283]}}, "conductivity_over_relaxation_time_1e18_per_ohm_m_s": {"300 K": [0.0033, 0.033, 0.33, 2.9], "600 K": [0.0023, 0.023, 0.23, 2.2], "900 K": [0.002, 0.02, 0.2, 1.9]}, "conductivity_over_relaxation_time_by_axis_1e18_per_ohm_m_s": {"a": {"300 K": [0.0036, 0.036, 0.35, 3.1], "600 K": [0.0025, 0.025, 0.25, 2.4], "900 K": [0.0022, 0.022, 0.22, 2.1]}, "c": {"300 K": [0.0028, 0.028, 0.27, 2.4], "600 K": [0.0019, 0.019, 0.19, 1.8], "900 K": [0.0016, 0.016, 0.16, 1.5]}}, "fermi_level_below_the_valence_band_top_eV": {"300 K": [-0.19, -0.13, -0.07, 0.0], "600 K": [-0.42, -0.3, -0.18, -0.05], "900 K": [-0.66, -0.48, -0.3, -0.12]}, "conductivity_mass_in_electron_masses": {"300 K": [8.5, 8.5, 8.6, 9.8], "600 K": [12, 12, 12, 13], "900 K": [14, 14, 14, 15]}, "seebeck_mass_in_electron_masses": {"300 K": [8.5, 8.5, 8.4, 7.8], "600 K": [7.4, 7.4, 7.4, 7.2], "900 K": [6.5, 6.5, 6.5, 6.4]}, "highest_power_factor_over_relaxation_time_1e10_W_per_m_K2_s": {"300 K": 9.1, "600 K": 14, "900 K": 15}, "doping_at_that_power_factor_per_cm3": {"300 K": 9e+20, "600 K": 1e+21, "900 K": 1e+21}, "seebeck_coefficient_at_that_power_factor_microvolt_per_K": {"300 K": 190, "600 K": 249, "900 K": 283}, "gap_of_these_bands_eV": 3.76}, "ground_state": {"method": "r²SCAN", "program": "dft", "energy_above_hull_meV_per_atom": 60, "magnetic_order": "none"}, "notes_on_the_results": {"notes": ["The holes are so heavy that they may hop rather than move in bands, which the calculation assumes.", "The bands are r²SCAN's, corrected by a fit to HSE06's own levels at 36 k-points. Near the edges the fit misses a point that is left out of it by about 2 meV, on average.", "The bands have a gap of 3.76 eV, against a gap of 2.77 eV in r²SCAN with spin–orbit coupling.", "Within 0.3 eV of their top, the valence bands have maxima at a point near k = (0.17, 0.77, 0.15) (2 valleys), at the zone-boundary point k = (0, 1, 0.5) (one valley, 0.13 eV lower) and at the zone-boundary point k = (0, 1, 0.5) (one valley, 0.15 eV lower). Here k is in the reciprocal axes of the conventional cell. Valleys with a barrier of under 15 meV between them count as one.", "The highest power factor is sought among the dopings of 10¹⁷ to 10²¹ per cm³ that give the coefficient the carriers' own sign, and leave the Fermi level within 0.5 eV of the gap. At 600 and 900 K it is still rising at one of those limits.", "The remaining notes are on the crystal's structure and ground state.", "Another structure of this formula, one from Alexandria in space group P2_1/c, lies 37 meV per atom below the crystal."]}, "run_times": {"this_property": ["r²SCAN+SOC single point with band energies, 3 runs (20 atoms, 32 k-points): from 18 s (bands at 6 k-points) to 2.1 min (bands at 83 k-points) on 16 vCPUs (Intel Xeon), summing to 2.9 min.", "Gaussian-process model of a hybrid's correction to the bands, 3 runs: 2 s each on 4 vCPUs (Intel Xeon), summing to 6 s.", "HSE06+SOC single point with band energies, 5 runs (20 atoms, 3×3×3 k-mesh, bands at 6 k-points, light settings): 2.0 to 3.2 min each on 32 vCPUs (Intel Xeon), summing to 13 min.", "BoltzTraP2, band interpolation and Boltzmann transport (20 atoms, 23 bands, 73 irreducible k-points): 5 s on 4 vCPUs (Intel Xeon).", "BoltzTraP2, band interpolation and search for valleys (20 atoms, 23 bands, 73 irreducible k-points): 2 s on 4 vCPUs (Intel Xeon).", "Together these used 7.8 vCPU-hours."]}}